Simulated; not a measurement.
{"formula": "Ba2MnPd3Sb4", "space_group": "P-4m2", "property": "relaxed structure and formation energy", "method": {"name": "r²SCAN+rVV10", "program": "dft"}, "notes": ["A learned potential took the relaxation's first steps, and DFT finished it. No distortion of lower symmetry was looked for, except any that an order of spins or orbitals brings, so the crystal may be unstable against one.", "The values with spin–orbit coupling rest on a further run, with no atom moved and the spins started along c. All the others leave it out.", "The hull is built from a list of measured and predicted phases of these elements, in the same method. Most of those were relaxed by a learned potential and then loosely by DFT, which in a few left the potential's cell as it was.", "In our tests the cohesive energies of 22 transition metals missed by 0.4 eV per atom on average, and a compound carries its elements' errors in proportion.", "The states at the Fermi level are averaged over about 0.1 eV.", "A label such as Pd1 counts that element's sites, in the structure's order.", "Our list of phases has no other structure of this formula, so none was compared.", "r²SCAN+rVV10 can give a metal moments that are too large, or that the real one lacks, and can choose the wrong order."], "caution": "Some of these results are doubtful; see the notes after them.", "structure": {"cell": {"a": 4.713, "c": 11.041}, "sites": [["Ba", "2g", 0, 0.5, 0.2501], ["Mn", "1a", 0, 0, 0], ["Pd", "1b", 0.5, 0.5, 0], ["Pd", "2g", 0, 0.5, 0.6214], ["Sb", "1c", 0.5, 0.5, 0.5], ["Sb", "1d", 0, 0, 0.5], ["Sb", "2g", 0, 0.5, 0.8694]], "relaxed_in": "r²SCAN+rVV10", "before_relaxation": {"source": "a calculated one from the Alexandria database", "space_group": "P-4m2", "cell": {"a": 4.756, "c": 11.13}, "sites": [["Ba", "2g", 0, 0.5, 0.2481], ["Mn", "1a", 0, 0, 0], ["Pd", "1b", 0.5, 0.5, 0], ["Pd", "2g", 0, 0.5, 0.6239], ["Sb", "1c", 0.5, 0.5, 0.5], ["Sb", "1d", 0, 0, 0.5], ["Sb", "2g", 0, 0.5, 0.8729]]}}, "values": {"formation_energy_eV_per_atom": -0.84, "energy_above_hull_meV_per_atom": 0, "cohesive_energy_eV_per_atom": 4.08, "band_gap_eV": 0.0, "states_at_fermi_level_per_eV_per_atom": 0.38, "unenhanced_sommerfeld_coefficient_mJ_per_K2_per_mol_of_atoms": 0.9, "density_g_per_cm3": 7.69, "volume_Å3_per_atom": 24.52, "magnetic_order": "antiferromagnetic", "kind_of_order_is_decided_in_this_method": false, "net_moment_μB_per_formula_unit": 0.0, "formation_energy_with_spin_orbit_eV_per_atom": -0.837, "band_gap_with_spin_orbit_eV": 0.0, "states_at_fermi_level_with_spin_orbit_per_eV_per_atom": 0.38, "dimensions_of_bonding": 3, "is_polar": false, "nearest_neighbours_Å": {"Pd–Sb": 2.71, "Mn–Sb": 2.76, "Ba–Sb": 3.58}, "neighbours": {"Ba": "8 Sb (4 at 3.58 and 4 at 3.63 Å), 6 Pd (4 at 3.62 and 2 at 3.63 Å) and 2 Mn at 3.63 Å [1 more Sb at 4.20 Å]", "Mn": "4 Sb at 2.76 Å, 4 Pd at 3.33 Å and 4 Ba at 3.63 Å", "Pd1": "4 Sb at 2.76 Å, 4 Mn at 3.33 Å and 4 Ba at 3.63 Å", "Pd2": "5 Sb (4 at 2.71 and 1 at 2.74 Å) and 4 Ba at 3.62 Å", "Sb1 and Sb2": "4 Pd at 2.71 Å, 4 Sb at 3.33 Å and 4 Ba at 3.63 Å", "Sb3": "3 Pd (1 at 2.74 and 2 at 2.76 Å), 2 Mn at 2.76 Å and 4 Ba at 3.58 Å [1 more Ba at 4.20 Å]"}, "lowest_mixture_of_other_formulas": [{"formula": "BaPdSb2", "space_group": "Cmcm", "share_of_atoms": 0.8, "formation_energy_eV_per_atom": -0.915, "structure_is_from": "the Materials Project"}, {"formula": "MnPd", "space_group": "P4/mmm", "share_of_atoms": 0.2, "formation_energy_eV_per_atom": -0.543, "structure_is_from": "the Materials Project"}], "energy_above_that_mixture_meV_per_atom": 0}, "notes_on_the_results": {"notes": ["The formation energy is relative to bcc Ba, antiferromagnetic δ-Mn (lower in r²SCAN+rVV10 than its usual form), fcc Pd (ferromagnetic in r²SCAN+rVV10, unlike the real metal; the moments lower that metal by about 10 meV per Pd atom) and rhombohedral Sb.", "The magnetic order is undecided, since the lowest states are too close to rank with confidence."], "on_the_method": {"known_error": "On compounds with a large volume per atom in our tests, it missed measured formation enthalpies by 0.06 eV per atom and volumes by 1.7% on average. Its competing phases and elements may have used any of our builds. Put on one zero, their energies agreed within 0.13 meV per atom in nine of ten, but about one magnetic run in fifty ended in another state."}}, "run_times": {"relaxation_and_ground_state": ["The learned potential PET-OMat, first guess at the structure, which DFT may not use (10 atoms): 10 s on 4 vCPUs (AMD EPYC).", "r²SCAN+rVV10 single point, 2 runs (10 atoms, spin-polarised): 19 s (36 k-points) and 26 s (128 k-points, light settings) on 4 vCPUs (AMD EPYC).", "r²SCAN+rVV10 single point, 9 runs (spin-polarised): from 17 s (20 atoms, 64 k-points, light settings) to 56 s (40 atoms, 32 k-points, light settings) on 16 vCPUs (AMD EPYC), summing to 4.3 min.", "r²SCAN+rVV10 relaxation (10 atoms, 144 k-points, spin-polarised, 5 steps): 23 s on 16 vCPUs (AMD EPYC).", "r²SCAN+rVV10 single point with band energies (20 atoms, 256 k-points, bands at 62 k-points, spin-polarised): 94 s on 16 vCPUs (AMD EPYC).", "r²SCAN+rVV10 single point with density of states (20 atoms, 36 k-points, 288-point k-mesh for the density of states, spin-polarised): 44 s on 16 vCPUs (AMD EPYC).", "r²SCAN+rVV10+SOC single point with density of states (20 atoms, 36 k-points, 288-point k-mesh for the density of states): 99 s on 16 vCPUs (AMD EPYC).", "Together these used 2.4 vCPU-hours."]}}